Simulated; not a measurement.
{"formula": "Ge3AsTe6", "space_group": "P2_1/m", "property": "relaxed structure and formation energy", "method": {"name": "r²SCAN+rVV10", "program": "dft", "known_error": "On layered crystals in our tests, it missed measured formation enthalpies by 0.08 eV per atom and volumes by 1.9% on average. Its competing phases and elements may have used one too. Put on one zero, their energies agreed within 0.13 meV per atom in nine of ten, but about one magnetic run in fifty ended in another state."}, "notes": ["The values with spin–orbit coupling rest on a further run, with no atom moved. All the others leave it out.", "The hull is built from a list of measured and predicted phases of these elements, in the same method. Most of those were relaxed by a learned potential and then loosely by DFT, which in a few left the potential's cell as it was.", "The states at the Fermi level are averaged over about 0.1 eV.", "A label such as Ge1 counts that element's sites, in the structure's order.", "The formation energy is relative to diamond Ge, grey As and trigonal Te."], "values": {"formation_energy_eV_per_atom": 0.037, "energy_above_hull_meV_per_atom": 81, "cohesive_energy_eV_per_atom": 2.99, "band_gap_eV": 0.0, "states_at_fermi_level_per_eV_per_atom": 0.29, "unenhanced_sommerfeld_coefficient_mJ_per_K2_per_mol_of_atoms": 0.68, "density_g_per_cm3": 6.09, "volume_Å3_per_atom": 28.88, "magnetic_order": "none", "formation_energy_with_spin_orbit_eV_per_atom": 0.038, "band_gap_with_spin_orbit_eV": 0.0, "states_at_fermi_level_with_spin_orbit_per_eV_per_atom": 0.3, "dimensions_of_bonding": 2, "is_polar": false, "nearest_neighbours_Å": {"As–Te": 2.64, "Ge–Te": 2.68, "Te–Te": 2.86}, "neighbours": {"Ge1": "5 Te (1 at 2.68, 2 at 2.70 and 2 at 3.10 Å)", "Ge2": "6 Te at 2.81 to 3.01 Å [GeTe₆ octahedron, angles 84 to 96°]", "Ge3": "6 Te at 2.87 to 3.07 Å [GeTe₆ octahedron, angles 83 to 96°]", "As": "3 Te (1 at 2.64 and 2 at 2.73 Å)", "Te1": "3 Ge (1 at 2.68 and 2 at 3.07 Å) and 1 Te at 2.86 Å", "Te2": "3 Ge (2 at 2.70 and 1 at 2.92 Å)", "Te3": "1 As at 2.64 Å and 2 Ge at 2.87 Å", "Te4": "3 Ge (1 at 2.81 and 2 at 2.82 Å)", "Te5": "1 Te at 2.86 Å and 3 Ge (1 at 2.90 and 2 at 3.01 Å)", "Te6": "2 As at 2.73 Å (96° apart) and 3 Ge (1 at 3.04 and 2 at 3.10 Å)"}, "shortest_distances_of_other_pairs_Å": {"Ge–Ge": 3.82}, "lowest_mixture_of_other_formulas": [{"formula": "GeTe", "space_group": "R-3m", "share_of_atoms": 0.5, "formation_energy_eV_per_atom": -0.069, "structure_is_from": "Alexandria"}, {"formula": "Te", "share_of_atoms": 0.35}, {"formula": "GeAs2", "space_group": "Pbam", "share_of_atoms": 0.15, "formation_energy_eV_per_atom": -0.059, "structure_is_from": "the Materials Project"}], "energy_above_that_mixture_meV_per_atom": 81}, "structure": {"cell": {"a": 12.673, "b": 4.062, "c": 12.809, "beta": 118.83}, "sites": [["Ge", "2e", 0.0041, 0.25, 0.3409], ["Ge", "2e", 0.3544, 0.25, 0.9299], ["Ge", "2e", 0.7908, 0.25, 0.7671], ["As", "2e", 0.3751, 0.25, 0.5337], ["Te", "2e", 0.0022, 0.25, 0.131], ["Te", "2e", 0.149, 0.25, 0.689], ["Te", "2e", 0.3912, 0.25, 0.3354], ["Te", "2e", 0.5564, 0.25, 0.159], ["Te", "2e", 0.749, 0.25, 0.9707], ["Te", "2e", 0.7886, 0.25, 0.5287]], "relaxed_in": "r²SCAN+rVV10", "before_relaxation": {"source": "a calculated one from the Alexandria database", "space_group": "P2_1/m", "cell": {"a": 12.694, "b": 4.117, "c": 13.087, "beta": 118.75}, "sites": [["Ge", "2e", 0.0045, 0.25, 0.342], ["Ge", "2e", 0.3544, 0.25, 0.9288], ["Ge", "2e", 0.7914, 0.25, 0.7686], ["As", "2e", 0.3777, 0.25, 0.5296], ["Te", "2e", 0.0029, 0.25, 0.1333], ["Te", "2e", 0.151, 0.25, 0.6877], ["Te", "2e", 0.3943, 0.25, 0.3337], ["Te", "2e", 0.5534, 0.25, 0.1571], ["Te", "2e", 0.7492, 0.25, 0.9714], ["Te", "2e", 0.7875, 0.25, 0.531]]}}, "notes_on_the_results": {"notes": ["DFT reaches this structure both by itself and after a learned potential has taken the relaxation's first steps. No distortion of lower symmetry was looked for, except any that an order of spins or orbitals brings, so the crystal may be unstable against one.", "The strongest bonds, judged by their lengths, form layers, and the shortest contact between those is As–Te at 3.30 Å.", "Another structure of this formula, one from our own calculations in space group R3, lies 69 meV per atom below the crystal. That structure has a formation energy of −0.032 eV per atom and 29.7 Å³ per atom, and is listed with 10 atoms in its primitive cell. On its own mesh of k-points, that structure's gap is zero in r²SCAN+rVV10.", "No moments survive from a start with parallel spins.", "Its electrons could fill whole bands, but these overlap the next by at least 0.87 eV."]}, "run_times": {"relaxation_and_ground_state": ["The learned potential PET-MAD, first guess at the structure, which DFT may not use (20 atoms): 12 s on 4 vCPUs (AMD EPYC).", "r²SCAN+rVV10 single point, 4 runs (20 atoms): from 27 s (18 k-points, spin-polarised) to 90 s (70 k-points, spin-polarised, light settings) on 4 vCPUs (Intel Xeon), summing to 3.5 min.", "r²SCAN+rVV10 relaxation, 3 runs (20 atoms): from 24 s (32 k-points, 7 steps) to 84 s (81 k-points, 12 steps) on 16 vCPUs, summing to 2.5 min.", "r²SCAN+rVV10 relaxation (20 atoms, 32 k-points, 6 steps): 61 s on 4 vCPUs (Intel Xeon Platinum 8375C).", "r²SCAN+rVV10 single point with band energies (20 atoms, 84 k-points, bands at 132 k-points): 4 s on one H100 GPU.", "r²SCAN+rVV10 single point with density of states (20 atoms, 48 k-points, 384-point k-mesh for the density of states): 32 s on 16 vCPUs (AMD EPYC).", "r²SCAN+rVV10+SOC single point with density of states (20 atoms, 48 k-points, 384-point k-mesh for the density of states): 1.8 min on 16 vCPUs (AMD EPYC).", "Together these used 97 vCPU-minutes and 4 s of an H100."]}}